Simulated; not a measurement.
{"formula": "Pb2MnTeO6", "space_group": "Fm-3m", "property": "effective masses", "method": {"name": "r²SCAN+U without spin–orbit coupling or phonons, as the bare bands' conductivity masses, averaged over each edge's carriers at 300 K", "program": "The DFT code and BoltzTraP2 26.3.1", "known_error": "We have no test on magnets, whose masses depend strongly on the functional and the U."}, "notes": ["The distance to the next band is the least at one k-point, among the states within 0.1 eV of the edge.", "The masses are averaged over magnetic domains.", "Spin–orbit coupling on its heavy atoms can change the masses markedly.", "The moments are held in their order, which a real crystal may have lost at 300 K. Another order, even of nearly the same energy, can halve or double a heavy mass.", "These masses can depend strongly on the U, and with the same U two codes differed by a quarter in one of our tests. Real carriers in such a crystal may hop as small polarons, which are left out.", "The remaining notes are on the crystal's structure and ground state.", "In our tests on oxides, the gap in r²SCAN with a U missed measured ones by 0.5 eV on average, and was about as often too wide as too narrow.", "With spin–orbit coupling a gap in r²SCAN+U is usually too narrow, so it needn't be nearer the real one than the gap without.", "r²SCAN+U can choose the wrong magnetic order, or give one to a crystal that really has none."], "structure": {"cell": {"a": 8.099}, "sites": [["Pb", "8c", 0.25, 0.25, 0.25], ["Mn", "4a", 0, 0, 0], ["Te", "4b", 0.5, 0.5, 0.5], ["O", "24e", 0.262, 0, 0]], "relaxed_in": "r²SCAN+U (U = 1.7 eV on Mn)", "starting_structure": "a calculated one from the Open Quantum Materials Database"}, "values": {"electron_mass_mₑ": 0.49, "electron_density_of_states_mass_mₑ": 0.48, "effective_density_of_conduction_states_at_300_K_per_cm3": 8.5e+18, "distance_to_the_next_conduction_band_of_its_spin_eV": 0.18, "hole_mass_mₑ": 0.83, "hole_density_of_states_mass_mₑ": 2.0, "effective_density_of_valence_states_at_300_K_per_cm3": 7.3e+19, "distance_to_the_next_valence_band_of_its_spin_eV": 0.92}, "ground_state": {"method": "r²SCAN+U", "program": "dft", "energy_above_hull_meV_per_atom": 27, "magnetic_order": "antiferromagnetic"}, "notes_on_the_results": {"notes": ["The magnetic cell is twice as large as the crystal's primitive cell. That folds the bands, so the next band can be the same one, brought from another wavevector."]}, "run_times": {"this_property": ["r²SCAN+U single point with band energies, 6 runs (20 atoms, 150 k-points, spin-polarised): from 8 s (bands at 1 k-point) to 40 s (bands at 320 k-points) on 16 vCPUs (AMD EPYC), summing to 2.3 min.", "BoltzTraP2, band interpolation and Boltzmann transport (20 atoms, 6 bands, 280 irreducible k-points): 4 s on 4 vCPUs (AMD EPYC).", "Together these used 38 vCPU-minutes."]}}